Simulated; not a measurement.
{"formula": "C14H12B2O4", "space_group": "P2_1/c", "property": "relaxed structure and formation energy", "method": {"name": "r²SCAN+rVV10", "program": "dft", "known_error": "On molecular and organic crystals with hydrogen in our tests, none with a Hubbard U, it put 14 formation energies 0.1 eV per atom below their measured enthalpies, and made volumes 5% too small, on average. Its competing phases and elements may have used any of our builds. Put on one zero, their energies agreed within 0.13 meV per atom in nine of ten, but about one magnetic run in fifty ended in another state."}, "notes": ["The hull is built from a list of measured and predicted phases of these elements, in the same method. Most of those were relaxed by a learned potential and then loosely by DFT, which in a few left the potential's cell as it was.", "The formation energy leaves out zero-point energy, which matters with so much hydrogen.", "The cohesive energy is relative to free atoms, and not to free molecules.", "An organic compound can lie far above the hull and still keep, since its bonds change only over high barriers.", "The groups are judged by their atoms' distances, and leave out bonds to metals.", "A label such as C1 counts that element's sites, in the structure's order.", "The formation energy is relative to graphite, H₂ molecules, α-rhombohedral B and O₂ molecules.", "Our list of phases has no other structure of this formula, so none was compared.", "In a crystal of molecules, the gap in r²SCAN+rVV10 was typically 35 to 45% narrower than by G₀W₀ in our tests."], "values": {"formation_energy_eV_per_atom": -0.381, "energy_above_hull_meV_per_atom": 229, "cohesive_energy_eV_per_atom": 5.38, "band_gap_eV": 2.63, "gap_is_direct": false, "least_direct_gap_eV": 2.81, "density_g_per_cm3": 1.45, "volume_Å3_per_atom": 9.5, "magnetic_order": "none", "covalent_groups_of_non_metals_per_formula_unit": {"C14H12B2O4": 1}, "dimensions_of_bonding": 0, "is_polar": false, "nearest_neighbours_Å": {"H–O": 0.97, "C–H": 1.08, "C–C": 1.21, "B–O": 1.37}, "neighbours": {"C1": "2 C at 1.21 and 1.41 Å (178° apart)", "C2, C4, C5 and C7": "1 H at 1.08 to 1.09 Å and 2 C at 1.38 to 1.40 Å (C–C–C 120 to 122°)", "C3": "3 C (2 at 1.40 and 1 at 1.41 Å)", "C6": "2 C at 1.40 Å (118° apart) and 1 B at 1.56 Å", "H1, H2, H3 and H5": "1 C at 1.08 to 1.09 Å", "H4": "1 O at 0.97 Å, facing 1 O at 1.90 Å (O–H···O 149°)", "H6": "1 O at 0.98 Å, facing 1 O at 1.74 Å (O–H···O 173°)", "B": "2 O at 1.37 and 1.38 Å (119° apart) and 1 C at 1.56 Å", "O1 and O2": "1 H at 0.97 to 0.98 Å and 1 B at 1.37 to 1.38 Å"}, "lowest_mixture_of_other_formulas": [{"formula": "CH4", "space_group": "I-43m", "share_of_atoms": 0.391, "formation_energy_eV_per_atom": -0.258, "structure_is_from": "the Materials Project"}, {"formula": "C", "share_of_atoms": 0.359}, {"formula": "HBO2", "space_group": "P2_1/c", "share_of_atoms": 0.25, "formation_energy_eV_per_atom": -2.038, "structure_is_from": "the Materials Project"}], "energy_above_that_mixture_meV_per_atom": 229}, "structure": {"cell": {"a": 10.855, "b": 5.002, "c": 13.931, "beta": 126.52}, "sites": [["C", "4e", 0.0404, 0.0028, 0.0542], ["C", "4e", 0.1096, 0.6859, 0.7421], ["C", "4e", 0.1291, 0.0109, 0.1803], ["C", "4e", 0.1915, 0.6721, 0.865], ["C", "4e", 0.2339, 0.2189, 0.2454], ["C", "4e", 0.2935, 0.0382, 0.4308], ["C", "4e", 0.3132, 0.2313, 0.3681], ["H", "4e", 0.0287, 0.6536, 0.1925], ["H", "4e", 0.1725, 0.6743, 0.41], ["H", "4e", 0.2496, 0.1276, 0.6987], ["H", "4e", 0.3756, 0.6767, 0.603], ["H", "4e", 0.3916, 0.1037, 0.9161], ["H", "4e", 0.4921, 0.1879, 0.2076], ["B", "4e", 0.3775, 0.0655, 0.568], ["O", "4e", 0.395, 0.6461, 0.1384], ["O", "4e", 0.4311, 0.1893, 0.1199]], "relaxed_in": "r²SCAN+rVV10", "before_relaxation": {"source": "a measured one from the Crystallography Open Database", "space_group": "P2_1/c", "cell": {"a": 11.343, "b": 5.068, "c": 14.156, "beta": 127.37}, "sites": [["C", "4e", 0.0384, 0.005, 0.0531], ["C", "4e", 0.108, 0.6707, 0.7424], ["C", "4e", 0.1268, 0.0174, 0.1804], ["C", "4e", 0.1901, 0.6548, 0.8649], ["C", "4e", 0.2297, 0.2205, 0.244], ["C", "4e", 0.2912, 0.0493, 0.4294], ["C", "4e", 0.3089, 0.2354, 0.3662], ["H", "4e", 0.0353, 0.687, 0.2008], ["H", "4e", 0.1751, 0.715, 0.4056], ["H", "4e", 0.2428, 0.146, 0.7021], ["H", "4e", 0.3779, 0.706, 0.6041], ["H", "4e", 0.3806, 0.119, 0.9101], ["H", "4e", 0.4833, 0.181, 0.1976], ["B", "4e", 0.3776, 0.0772, 0.5672], ["O", "4e", 0.3989, 0.6319, 0.1378], ["O", "4e", 0.4293, 0.1817, 0.118]]}}, "measured": ["Measured at 200 K: a = 11.343 Å, b = 5.068 Å, c = 14.156 Å and β = 127.37° (CrystEngComm, 2006; COD 7203219). The relaxed volume is 6.0% smaller. In the measured cell, the relaxed fractional coordinates put every atom but H within 0.09 Å of its measured place, and every H within 0.23 Å. A measured place of H is often rough, above all where it was found with X-rays, which hardly see H and put it too near the atom that it is bonded to."], "notes_on_the_results": {"notes": ["DFT reaches this structure both by itself and after a learned potential has taken the relaxation's first steps. No distortion of lower symmetry was looked for, except any that an order of spins or orbitals brings, so the crystal may be unstable against one.", "Its volume ends 6% smaller than in the measured structure from which it began. The calculation leaves out thermal and zero-point expansion.", "The strongest bonds, judged by their lengths, form separate C₁₄H₁₂B₂O₄ groups, and the shortest contact between those is H–O at 1.74 Å. Between atoms other than H it is O–O at 2.72 Å.", "No moments survive from a start with parallel spins.", "The band gap is indirect, from Γ to the zone-boundary point k = (0.5, 0.5, −0.5). The least direct gap lies at a point near k = (0, 0.44, 0). Here k is in the reciprocal axes of the conventional cell."]}, "run_times": {"relaxation_and_ground_state": ["The learned potential PET-MAD, first guess at the structure, which DFT may not use (64 atoms): 25 s on 4 vCPUs (AMD EPYC).", "r²SCAN+rVV10 single point, 2 runs (64 atoms, 16 k-points, spin-polarised): 11 to 18 s each on 16 vCPUs (Intel Xeon).", "r²SCAN+rVV10 relaxation, 5 runs (64 atoms): from 12 s (16 k-points, 2 steps) to 33 s (16 k-points, 11 steps) on 16 vCPUs (Intel Xeon), summing to 2.0 min.", "r²SCAN+rVV10 single point with band energies, 3 runs (64 atoms, 16 k-points): from 21 s (bands at 46 k-points) to 23 s (bands at 17 k-points) on 16 vCPUs (Intel Xeon), summing to 66 s.", "Together these used 58 vCPU-minutes."]}}